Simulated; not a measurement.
{"formula": "Sr3V2O8", "space_group": "R-3m", "property": "effective masses", "method": {"name": "r²SCAN without spin–orbit coupling or phonons, as the bare bands' conductivity masses, averaged over each edge's carriers at 300 K", "program": "The DFT code and BoltzTraP2 26.3.1", "known_error": "In our tests against HSE06 with spin–orbit coupling, r²SCAN's mean masses were 8% off for the electrons of 12 semiconductors and 13% off for the holes of nine, which were mostly too light."}, "notes": ["A carrier's mass is the harmonic mean over directions.", "The distance to the next band is the least at one k-point, among the states within 0.1 eV of the edge.", "Coordinates of k are in the reciprocal axes of the conventional cell.", "The remaining notes are on the crystal's structure and ground state.", "In our tests on thirteen oxides of pentavalent V, the gap in r²SCAN was from 13% narrower than the measured one to 30% wider, and more often wider."], "caution": "Some of these results are doubtful; see the notes after them.", "structure": {"cell": {"a": 5.609, "c": 20.119}, "sites": [["Sr", "3a", 0, 0, 0], ["Sr", "6c", 0, 0, 0.202], ["V", "6c", 0, 0, 0.4061], ["O", "6c", 0, 0, 0.322], ["O", "18h", 0.1659, 0.8341, 0.5652]], "relaxed_in": "r²SCAN", "starting_structure": "a measured one from the Crystallography Open Database"}, "values": {"electron_mass_mₑ": 2.6, "electron_masses_by_direction_mₑ": {"in the ab plane": 2.7, "along c": 2.5}, "electron_density_of_states_mass_mₑ": 5.1, "effective_density_of_conduction_states_at_300_K_per_cm3": 2.9e+20, "conduction_bottom_at": "zone-boundary point k = (0.5, 0, 0.5)", "distance_to_the_next_conduction_band_eV": 0.23, "hole_mass_mₑ": 3.0, "hole_masses_by_direction_mₑ": {"in the ab plane": 2.9, "along c": 3.0}, "hole_density_of_states_mass_mₑ": 8.8, "effective_density_of_valence_states_at_300_K_per_cm3": 6.6e+20, "valence_top_at": "zone-boundary point k = (0, 0, 1.5)", "distance_to_the_next_valence_band_eV": 0.0}, "ground_state": {"method": "r²SCAN", "program": "dft", "energy_above_hull_meV_per_atom": 0, "magnetic_order": "none"}, "notes_on_the_results": {"notes": ["Two bands meet at the valence top.", "HSE06 puts the valence top at Γ, so the holes' masses may differ from these."]}, "run_times": {"this_property": ["r²SCAN single point with band energies (13 atoms, 4×4×4 k-mesh, bands at 40 k-points): 6 s on 4 vCPUs (AMD EPYC).", "r²SCAN single point with band energies, 4 runs (13 atoms, 4×4×4 k-mesh): from 6 s (bands at 320 k-points) to 13 s (bands at 228 k-points) on 16 vCPUs (AMD EPYC), summing to 33 s.", "BoltzTraP2, band interpolation and Boltzmann transport (13 atoms, 10 bands, 492 irreducible k-points): 10 s on 4 vCPUs (AMD EPYC).", "Together these used 9.9 vCPU-minutes."]}}